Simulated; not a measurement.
{"material": "amorphous Ti₀.₆Hf₀.₄O₂ on Ge", "family": "amorphous insulators on silicon, germanium and other cubic channels", "design": {"channel": "Ge", "host": "Ti", "guest": "Hf", "share": 0.4, "nitrogen": 0}, "what": "one periodic stack of amorphous Ti₀.₆Hf₀.₄O₂ and Ge(001), with two interfaces", "formula": "Hf16Ti24Ge88O96", "method": "A stack is periodic, with two abrupt interfaces on Ge(001), and has no native oxide, interlayer, hydrogen or fixed charge. The insulator has just enough extra anions to take the electrons of the faces' cut bonds. The insulator was melted and quenched between the faces by the learned potential PET-MAD, with every mass set to 25 u, under restraints that keep the channel whole, its back bonds free of anions, the anions apart and the film unpolarised. Then r²SCAN relaxed it for up to about eight steps at one k-point, with the channel's inner planes held, and lined up the two sides by the potentials at their atoms. The insulator's edges are medians over 6 cells of the glass alone, which PET-MAD quenched and r²SCAN relaxed. They are from PBE0 with 1/ε∞ of exact exchange, in one snapshot of PET-MAD's zero-point and 300 K vibrations. The channel's edges are HSE06's at r²SCAN's lattice, with the valence edge raised as spin–orbit coupling raises r²SCAN's. The code is our DFT code, but for the channel's lattice and spin–orbit shift and the glass's ε∞, which are VASP's.", "check_against_measurements": {"summary": "This method failed its check, against internal photoemission from one group on 12 channels and photoemission from seven groups on silicon. Between channels, a change in the insulator's conduction edge over the channel's valence edge was 0.68 eV off (root mean square), where 0.5 was allowed and predicting no change gives 0.70. A change of insulator was 0.69 eV off for electrons, against 0.64, and 0.87 for holes, against 0.92. Without silica, both were about twice as far off as predicting no change. Against internal photoemission, the conduction edges of insulators other than silica lay 0.5 eV too low on silicon, on average, and 0.5 eV too high on germanium. Barriers for holes were 0.7 eV too high on average, and Al₂O₃'s and HfO₂'s on silicon 0.9 to 2.3 eV too high. Nine of the alloy channels weren't compared, SiGe among them. The channel's gap, which the barrier for electrons subtracts, is unchecked, as are the density, the permittivity and the bonds.", "properties": {}}, "caveats": ["The potential feels no long-range field, and it sets where the ions near the interface end up, and so the interface's dipole. Melting eight pairs again in r²SCAN moved their mean barriers by up to 0.7 eV, and the standard errors leave that out.", "A stack has a gap if r²SCAN gives it over 0.3 eV at its one k-point. The others are averaged in, and the mean is unsound if they are the majority.", "By our own rule, a cell is partly crystallised if its cations' strongest Bragg peak is over half a perfect crystal's. Glassy ones have 0.15 to 0.4 of it, and some lie between.", "The hybrid's gaps of these glasses can miss those of real films by about 2 eV either way. Silica's is 9.9 eV against a measured 8.9 (Afanas'ev and Stesmans, 2000)."], "this_stack": {"electron_barrier_ev": 1.55, "hole_barrier_ev": 2.746, "r2scan_gap_at_one_k_point_ev": 0.429}, "mean_of_all_stacks": {"electron_barrier_ev": 1.535, "hole_barrier_ev": 2.761, "percent_with_a_gap": 100.0}, "partly_crystallised": false, "strongest_bragg_peak_of_the_cations": 0.247, "mean_atom_of_the_channel_faces": {"bonds_to_insulator_anions": 1.938, "bonds_to_insulator_cations": 0.062, "bonds_along_the_face": 0.125, "share_with_under_four_bonds": 0.125}, "largest_force_left_ev_angstrom": 0.885, "quench_ps": 14.1, "structure_from_learned_potential": {"lattice_angstrom": [[11.361, 0.0, 0.0], [0.0, 11.361, 0.0], [0.0, 0.0, 31.191]], "sites_fractional": [["Ge", 0.0183, 0.0124, 0.4508], ["Ge", 0.2287, 0.2244, 0.4538], ["Ge", 0.0139, 0.508, 0.4607], ["Ge", 0.2152, 0.7314, 0.4563], ["Ge", 0.5176, 0.0088, 0.4656], ["Ge", 0.7142, 0.2375, 0.4594], ["Ge", 0.5516, 0.5495, 0.4554], ["Ge", 0.7043, 0.7189, 0.4457], ["Ge", 0.1236, 0.3743, 0.4115], ["Ge", 0.378, 0.117, 0.4102], ["Ge", 0.1213, 0.8697, 0.4058], ["Ge", 0.3741, 0.6256, 0.4156], ["Ge", 0.6164, 0.3779, 0.4098], ["Ge", 0.8673, 0.1312, 0.4135], ["Ge", 0.6119, 0.8802, 0.4066], ["Ge", 0.8705, 0.6152, 0.4117], ["Ge", 0.9964, 0.2515, 0.3662], ["Ge", 0.2513, 0.9973, 0.364], ["Ge", 0.9922, 0.7438, 0.3645], ["Ge", 0.2521, 0.4988, 0.3671], ["Ge", 0.4947, 0.2489, 0.3645], ["Ge", 0.7502, 0.0016, 0.3656], ["Ge", 0.4908, 0.7481, 0.3645], ["Ge", 0.7499, 0.4939, 0.3644], ["Ge", 0.125, 0.125, 0.3187], ["Ge", 0.375, 0.375, 0.3187], ["Ge", 0.125, 0.625, 0.3187], ["Ge", 0.375, 0.875, 0.3187], ["Ge", 0.625, 0.125, 0.3187], ["Ge", 0.875, 0.375, 0.3187], ["Ge", 0.625, 0.625, 0.3187], ["Ge", 0.875, 0.875, 0.3187], ["Ge", 0.0, 0.0, 0.2732], ["Ge", 0.25, 0.25, 0.2732], ["Ge", 0.0, 0.5, 0.2732], ["Ge", 0.25, 0.75, 0.2732], ["Ge", 0.5, 0.0, 0.2732], ["Ge", 0.75, 0.25, 0.2732], ["Ge", 0.5, 0.5, 0.2732], ["Ge", 0.75, 0.75, 0.2732], ["Ge", 0.125, 0.375, 0.2276], ["Ge", 0.375, 0.125, 0.2276], ["Ge", 0.125, 0.875, 0.2276], ["Ge", 0.375, 0.625, 0.2276], ["Ge", 0.625, 0.375, 0.2276], ["Ge", 0.875, 0.125, 0.2276], ["Ge", 0.625, 0.875, 0.2276], ["Ge", 0.875, 0.625, 0.2276], ["Ge", 0.0, 0.25, 0.1821], ["Ge", 0.25, 0.0, 0.1821], ["Ge", 0.0, 0.75, 0.1821], ["Ge", 0.25, 0.5, 0.1821], ["Ge", 0.5, 0.25, 0.1821], ["Ge", 0.75, 0.0, 0.1821], ["Ge", 0.5, 0.75, 0.1821], ["Ge", 0.75, 0.5, 0.1821], ["Ge", 0.125, 0.125, 0.1366], ["Ge", 0.375, 0.375, 0.1366], ["Ge", 0.125, 0.625, 0.1366], ["Ge", 0.375, 0.875, 0.1366], ["Ge", 0.625, 0.125, 0.1366], ["Ge", 0.875, 0.375, 0.1366], ["Ge", 0.625, 0.625, 0.1366], ["Ge", 0.875, 0.875, 0.1366], ["Ge", 0.9973, 0.0014, 0.0896], ["Ge", 0.2496, 0.2557, 0.0897], ["Ge", 0.0062, 0.4971, 0.0892], ["Ge", 0.2496, 0.7504, 0.0877], ["Ge", 0.502, 0.9974, 0.0895], ["Ge", 0.7582, 0.243, 0.089], ["Ge", 0.5026, 0.4945, 0.0907], ["Ge", 0.7529, 0.7527, 0.092], ["Ge", 0.1186, 0.3642, 0.0399], ["Ge", 0.3803, 0.1324, 0.0464], ["Ge", 0.1177, 0.8791, 0.0424], ["Ge", 0.3812, 0.6179, 0.0433], ["Ge", 0.6332, 0.3719, 0.0457], ["Ge", 0.8966, 0.136, 0.0393], ["Ge", 0.6433, 0.884, 0.0442], ["Ge", 0.8874, 0.6381, 0.0483], ["Ge", 0.0336, 0.2334, 0.9751], ["Ge", 0.24, 0.0222, 0.0031], ["Ge", 0.9692, 0.7805, 0.9929], ["Ge", 0.2264, 0.542, 0.9855], ["Ge", 0.5281, 0.2307, 0.9987], ["Ge", 0.7677, 0.0058, 0.9912], ["Ge", 0.5517, 0.7152, 0.0052], ["Ge", 0.7623, 0.5089, 0.007], ["O", 0.3179, 0.3654, 0.8421], ["O", 0.596, 0.2274, 0.7391], ["O", 0.0397, 0.3371, 0.8115], ["O", 0.5285, 0.7604, 0.9508], ["O", 0.2838, 0.9897, 0.6415], ["O", 0.7539, 0.0103, 0.8441], ["O", 0.0229, 0.945, 0.7749], ["Hf", 0.4232, 0.7256, 0.6365], ["O", 0.8552, 0.5331, 0.821], ["O", 0.4654, 0.0401, 0.5766], ["O", 0.447, 0.8191, 0.874], ["Ti", 0.8252, 0.9236, 0.8883], ["Hf", 0.3654, 0.9075, 0.5365], ["O", 0.2119, 0.8648, 0.7444], ["O", 0.6805, 0.1078, 0.6174], ["O", 0.9467, 0.2574, 0.6928], ["Hf", 0.5725, 0.9248, 0.8426], ["O", 0.1951, 0.3946, 0.7575], ["O", 0.5793, 0.6357, 0.6405], ["Ti", 0.4814, 0.1368, 0.7542], ["O", 0.5767, 0.8693, 0.6337], ["Ti", 0.6921, 0.7636, 0.6553], ["Ti", 0.2979, 0.1545, 0.6686], ["O", 0.0863, 0.6652, 0.7083], ["O", 0.9086, 0.8408, 0.8403], ["O", 0.5502, 0.0941, 0.8061], ["Ti", 0.9438, 0.7305, 0.6088], ["O", 0.486, 0.4166, 0.6937], ["Hf", 0.218, 0.2685, 0.8037], ["Ti", 0.3486, 0.4204, 0.731], ["O", 0.9803, 0.9317, 0.4963], ["O", 0.8407, 0.9774, 0.7212], ["O", 0.8454, 0.8419, 0.6468], ["O", 0.2432, 0.7603, 0.6531], ["O", 0.2882, 0.0614, 0.7185], ["O", 0.3346, 0.2761, 0.6001], ["Ti", 0.9224, 0.9637, 0.6745], ["Ti", 0.1618, 0.0323, 0.7649], ["Hf", 0.6214, 0.413, 0.7425], ["Ti", 0.6931, 0.5052, 0.6317], ["Hf", 0.3585, 0.8046, 0.9317], ["O", 0.7584, 0.0305, 0.933], ["O", 0.9627, 0.4368, 0.5072], ["O", 0.2953, 0.6558, 0.9565], ["O", 0.8628, 0.1962, 0.55], ["Hf", 0.4041, 0.4017, 0.6358], ["O", 0.7022, 0.5672, 0.7533], ["Ti", 0.6235, 0.1457, 0.9191], ["Ti", 0.6063, 0.3885, 0.5437], ["O", 0.15, 0.1227, 0.9748], ["Hf", 0.0557, 0.7892, 0.8795], ["O", 0.6669, 0.877, 0.7857], ["O", 0.3529, 0.6274, 0.8286], ["O", 0.3653, 0.2555, 0.7634], ["O", 0.5439, 0.5051, 0.5095], ["O", 0.5329, 0.9986, 0.725], ["Ti", 0.042, 0.3071, 0.6515], ["Ti", 0.8145, 0.0849, 0.5871], ["Hf", 0.8415, 0.9408, 0.7874], ["O", 0.02, 0.717, 0.9448], ["O", 0.3258, 0.941, 0.9667], ["O", 0.5572, 0.5565, 0.8768], ["O", 0.9415, 0.4615, 0.7377], ["O", 0.512, 0.2575, 0.9435], ["O", 0.6375, 0.1082, 0.475], ["Ti", 0.8849, 0.3577, 0.5518], ["O", 0.1434, 0.1737, 0.6401], ["Ti", 0.3248, 0.7757, 0.8327], ["O", 0.2719, 0.2799, 0.5032], ["O", 0.6868, 0.8186, 0.8817], ["O", 0.7703, 0.7925, 0.4888], ["Ti", 0.541, 0.034, 0.6263], ["O", 0.7087, 0.4303, 0.6791], ["Hf", 0.4563, 0.4706, 0.8333], ["O", 0.7729, 0.334, 0.7712], ["O", 0.4591, 0.4905, 0.7677], ["Ti", 0.0985, 0.511, 0.7349], ["Ti", 0.9961, 0.4845, 0.8397], ["Hf", 0.6522, 0.6626, 0.911], ["O", 0.8169, 0.6191, 0.9128], ["O", 0.5525, 0.4269, 0.6017], ["O", 0.0415, 0.6126, 0.8739], ["O", 0.231, 0.8155, 0.889], ["O", 0.0801, 0.9382, 0.6765], ["O", 0.157, 0.7859, 0.8201], ["Ti", 0.8738, 0.8464, 0.5271], ["Ti", 0.5442, 0.8557, 0.7441], ["O", 0.3964, 0.7889, 0.5808], ["O", 0.6387, 0.1221, 0.9858], ["O", 0.889, 0.7469, 0.7609], ["O", 0.441, 0.8535, 0.7945], ["O", 0.8469, 0.1313, 0.7861], ["O", 0.2978, 0.3126, 0.6823], ["Hf", 0.9352, 0.271, 0.758], ["O", 0.7577, 0.4327, 0.5773], ["O", 0.841, 0.8603, 0.9786], ["O", 0.8658, 0.4546, 0.9709], ["O", 0.6538, 0.7729, 0.7091], ["O", 0.03, 0.8641, 0.5914], ["O", 0.584, 0.3595, 0.8111], ["O", 0.1162, 0.1224, 0.4684], ["O", 0.8947, 0.706, 0.5554], ["O", 0.7328, 0.3337, 0.504], ["O", 0.9742, 0.9286, 0.9079], ["Hf", 0.1249, 0.0049, 0.6108], ["O", 0.6938, 0.2279, 0.8767], ["O", 0.9574, 0.4169, 0.8903], ["O", 0.0659, 0.5903, 0.7862], ["O", 0.5096, 0.881, 0.498], ["O", 0.2576, 0.8131, 0.5002], ["O", 0.54, 0.0389, 0.8913], ["O", 0.1009, 0.4482, 0.6712], ["O", 0.2337, 0.0877, 0.8114], ["Hf", 0.3581, 0.1836, 0.5468], ["O", 0.1129, 0.6234, 0.4755], ["Ti", 0.1759, 0.6086, 0.6581], ["Ti", 0.9552, 0.5389, 0.9278], ["Hf", 0.0684, 0.7666, 0.7651], ["O", 0.9756, 0.3484, 0.5999], ["O", 0.4572, 0.1411, 0.6594], ["O", 0.0947, 0.1729, 0.7546], ["Hf", 0.6911, 0.2121, 0.8136], ["O", 0.515, 0.267, 0.5367], ["O", 0.7906, 0.9503, 0.5587], ["O", 0.7989, 0.6356, 0.6337], ["O", 0.2347, 0.0358, 0.5598], ["O", 0.9391, 0.066, 0.6249], ["O", 0.6529, 0.6044, 0.9795], ["O", 0.2713, 0.5486, 0.71], ["O", 0.4168, 0.8161, 0.6964], ["Ti", 0.2709, 0.8898, 0.6911], ["O", 0.1046, 0.4988, 0.957], ["Ti", 0.8509, 0.5859, 0.7666], ["O", 0.0628, 0.6286, 0.6182], ["O", 0.3916, 0.0652, 0.4959], ["O", 0.3297, 0.5618, 0.6286]]}, "structure_after_r2scan": {"lattice_angstrom": [[11.361, 0.0, 0.0], [0.0, 11.361, 0.0], [0.0, 0.0, 31.191]], "sites_fractional": [["Ge", 0.0162, 0.0108, 0.4498], ["Ge", 0.2241, 0.2177, 0.4577], ["Ge", 0.0178, 0.5088, 0.4626], ["Ge", 0.2174, 0.732, 0.4578], ["Ge", 0.5171, 0.011, 0.4668], ["Ge", 0.7172, 0.2352, 0.4595], ["Ge", 0.5502, 0.5466, 0.4543], ["Ge", 0.6971, 0.7143, 0.448], ["Ge", 0.1245, 0.372, 0.4119], ["Ge", 0.3739, 0.1203, 0.4092], ["Ge", 0.1231, 0.8688, 0.4071], ["Ge", 0.3733, 0.6262, 0.4165], ["Ge", 0.6187, 0.3765, 0.4107], ["Ge", 0.869, 0.1321, 0.4138], ["Ge", 0.616, 0.8795, 0.4062], ["Ge", 0.8711, 0.6189, 0.4126], ["Ge", 0.9969, 0.2507, 0.3659], ["Ge", 0.2509, 0.9958, 0.3639], ["Ge", 0.9936, 0.7444, 0.3648], ["Ge", 0.253, 0.4991, 0.3674], ["Ge", 0.4963, 0.2497, 0.3648], ["Ge", 0.7512, 0.0036, 0.3655], ["Ge", 0.4914, 0.7483, 0.3648], ["Ge", 0.7514, 0.4947, 0.3649], ["Ge", 0.125, 0.125, 0.3187], ["Ge", 0.375, 0.375, 0.3187], ["Ge", 0.125, 0.625, 0.3187], ["Ge", 0.375, 0.875, 0.3187], ["Ge", 0.625, 0.125, 0.3187], ["Ge", 0.875, 0.375, 0.3187], ["Ge", 0.625, 0.625, 0.3187], ["Ge", 0.875, 0.875, 0.3187], ["Ge", 0.0, 0.0, 0.2732], ["Ge", 0.25, 0.25, 0.2732], ["Ge", 0.0, 0.5, 0.2732], ["Ge", 0.25, 0.75, 0.2732], ["Ge", 0.5, 0.0, 0.2732], ["Ge", 0.75, 0.25, 0.2732], ["Ge", 0.5, 0.5, 0.2732], ["Ge", 0.75, 0.75, 0.2732], ["Ge", 0.125, 0.375, 0.2276], ["Ge", 0.375, 0.125, 0.2276], ["Ge", 0.125, 0.875, 0.2276], ["Ge", 0.375, 0.625, 0.2276], ["Ge", 0.625, 0.375, 0.2276], ["Ge", 0.875, 0.125, 0.2276], ["Ge", 0.625, 0.875, 0.2276], ["Ge", 0.875, 0.625, 0.2276], ["Ge", 0.0, 0.25, 0.1821], ["Ge", 0.25, 0.0, 0.1821], ["Ge", 0.0, 0.75, 0.1821], ["Ge", 0.25, 0.5, 0.1821], ["Ge", 0.5, 0.25, 0.1821], ["Ge", 0.75, 0.0, 0.1821], ["Ge", 0.5, 0.75, 0.1821], ["Ge", 0.75, 0.5, 0.1821], ["Ge", 0.125, 0.125, 0.1366], ["Ge", 0.375, 0.375, 0.1366], ["Ge", 0.125, 0.625, 0.1366], ["Ge", 0.375, 0.875, 0.1366], ["Ge", 0.625, 0.125, 0.1366], ["Ge", 0.875, 0.375, 0.1366], ["Ge", 0.625, 0.625, 0.1366], ["Ge", 0.875, 0.875, 0.1366], ["Ge", 0.9988, 0.9989, 0.0902], ["Ge", 0.2424, 0.2662, 0.0877], ["Ge", 0.0031, 0.4965, 0.0906], ["Ge", 0.2483, 0.7529, 0.0901], ["Ge", 0.4983, 0.9998, 0.0906], ["Ge", 0.7595, 0.2403, 0.0886], ["Ge", 0.5075, 0.4895, 0.0917], ["Ge", 0.7473, 0.7567, 0.0938], ["Ge", 0.0934, 0.3666, 0.0332], ["Ge", 0.3769, 0.1364, 0.0484], ["Ge", 0.1202, 0.8758, 0.0427], ["Ge", 0.3921, 0.6286, 0.0488], ["Ge", 0.633, 0.3676, 0.0445], ["Ge", 0.8947, 0.1266, 0.039], ["Ge", 0.6355, 0.8845, 0.0455], ["Ge", 0.881, 0.6374, 0.0531], ["Ge", 0.0316, 0.2096, 0.9757], ["Ge", 0.2483, 0.0165, 0.0059], ["Ge", 0.9666, 0.7693, 0.9994], ["Ge", 0.2695, 0.5628, 0.9902], ["Ge", 0.5264, 0.2231, 0.9998], ["Ge", 0.764, 0.9937, 0.9957], ["Ge", 0.5522, 0.7215, 0.0052], ["Ge", 0.7609, 0.5123, 0.0104], ["O", 0.3216, 0.3683, 0.8449], ["O", 0.6001, 0.2356, 0.7452], ["O", 0.0508, 0.3358, 0.8154], ["O", 0.5209, 0.7566, 0.9504], ["O", 0.2958, 0.9882, 0.645], ["O", 0.756, 0.0063, 0.8462], ["O", 0.0396, 0.9417, 0.7787], ["Hf", 0.4351, 0.7273, 0.6379], ["O", 0.8714, 0.529, 0.825], ["O", 0.4747, 0.0413, 0.5771], ["O", 0.4332, 0.8224, 0.8689], ["Ti", 0.8206, 0.9151, 0.8903], ["Hf", 0.3701, 0.9068, 0.5373], ["O", 0.237, 0.8584, 0.7512], ["O", 0.6957, 0.1132, 0.6161], ["O", 0.9551, 0.2574, 0.6963], ["Hf", 0.5781, 0.9245, 0.8411], ["O", 0.2122, 0.3926, 0.7609], ["O", 0.5924, 0.6384, 0.6402], ["Ti", 0.4893, 0.1341, 0.7554], ["O", 0.5946, 0.8731, 0.6335], ["Ti", 0.709, 0.7655, 0.6529], ["Ti", 0.3169, 0.1529, 0.6697], ["O", 0.1052, 0.6638, 0.7134], ["O", 0.9196, 0.8487, 0.8438], ["O", 0.5563, 0.0911, 0.808], ["Ti", 0.9647, 0.7321, 0.6097], ["O", 0.5016, 0.4176, 0.6925], ["Hf", 0.2269, 0.2658, 0.8067], ["Ti", 0.366, 0.4104, 0.7327], ["O", 0.9595, 0.9214, 0.4912], ["O", 0.8577, 0.9789, 0.7238], ["O", 0.8679, 0.8335, 0.651], ["O", 0.2584, 0.7575, 0.6585], ["O", 0.3098, 0.0605, 0.7217], ["O", 0.3486, 0.2676, 0.6044], ["Ti", 0.9423, 0.9598, 0.6779], ["Ti", 0.1743, 0.0324, 0.766], ["Hf", 0.6446, 0.4155, 0.7371], ["Ti", 0.7052, 0.5097, 0.6287], ["Hf", 0.3536, 0.8193, 0.929], ["O", 0.7523, 0.0128, 0.9371], ["O", 0.9738, 0.4339, 0.5096], ["O", 0.2845, 0.6633, 0.9493], ["O", 0.8812, 0.1891, 0.5508], ["Hf", 0.4185, 0.4024, 0.6362], ["O", 0.7172, 0.5671, 0.756], ["Ti", 0.6228, 0.1313, 0.9216], ["Ti", 0.6168, 0.3889, 0.5425], ["O", 0.1561, 0.111, 0.9754], ["Hf", 0.0587, 0.7913, 0.8846], ["O", 0.6845, 0.8775, 0.7861], ["O", 0.371, 0.6293, 0.8192], ["O", 0.3746, 0.252, 0.767], ["O", 0.5557, 0.5057, 0.5093], ["O", 0.5613, 0.0053, 0.7253], ["Ti", 0.0506, 0.3065, 0.6548], ["Ti", 0.8318, 0.081, 0.5886], ["Hf", 0.856, 0.9468, 0.7899], ["O", 0.0166, 0.695, 0.9522], ["O", 0.3495, 0.9365, 0.9742], ["O", 0.5459, 0.5597, 0.8799], ["O", 0.9565, 0.4609, 0.742], ["O", 0.5107, 0.2441, 0.9443], ["O", 0.6401, 0.1062, 0.476], ["Ti", 0.897, 0.3521, 0.5532], ["O", 0.1565, 0.1758, 0.6452], ["Ti", 0.3411, 0.7764, 0.8214], ["O", 0.269, 0.2759, 0.5065], ["O", 0.6831, 0.812, 0.8818], ["O", 0.7438, 0.7642, 0.4983], ["Ti", 0.5572, 0.0356, 0.625], ["O", 0.7264, 0.4374, 0.6776], ["Hf", 0.464, 0.4648, 0.8338], ["O", 0.78, 0.3342, 0.7735], ["O", 0.4846, 0.4736, 0.7679], ["Ti", 0.1169, 0.509, 0.7388], ["Ti", 0.0119, 0.4835, 0.8439], ["Hf", 0.6434, 0.661, 0.9129], ["O", 0.8096, 0.6125, 0.9115], ["O", 0.5634, 0.4307, 0.6011], ["O", 0.0499, 0.6144, 0.8793], ["O", 0.2079, 0.8595, 0.9024], ["O", 0.0993, 0.9444, 0.6861], ["O", 0.1713, 0.7815, 0.8266], ["Ti", 0.8624, 0.8368, 0.5252], ["Ti", 0.5715, 0.86, 0.7414], ["O", 0.4041, 0.7935, 0.5834], ["O", 0.637, 0.1143, 0.9888], ["O", 0.9076, 0.7427, 0.7657], ["O", 0.4622, 0.8566, 0.79], ["O", 0.8584, 0.1322, 0.7905], ["O", 0.3174, 0.3091, 0.6851], ["Hf", 0.9444, 0.2718, 0.7613], ["O", 0.7685, 0.4301, 0.5768], ["O", 0.8332, 0.8433, 0.9883], ["O", 0.8706, 0.4631, 0.9746], ["O", 0.6769, 0.7721, 0.7074], ["O", 0.0605, 0.8609, 0.6027], ["O", 0.5909, 0.351, 0.8253], ["O", 0.1164, 0.1124, 0.4731], ["O", 0.9282, 0.7158, 0.5538], ["O", 0.7419, 0.3261, 0.5055], ["O", 0.9585, 0.9071, 0.9183], ["Hf", 0.1418, 0.0107, 0.6141], ["O", 0.703, 0.2113, 0.8815], ["O", 0.9742, 0.4186, 0.8961], ["O", 0.0845, 0.5866, 0.791], ["O", 0.5119, 0.8818, 0.4986], ["O", 0.2607, 0.8117, 0.5024], ["O", 0.5388, 0.0244, 0.893], ["O", 0.1133, 0.4441, 0.6755], ["O", 0.245, 0.0848, 0.813], ["Hf", 0.3668, 0.1846, 0.5484], ["O", 0.1175, 0.6222, 0.4772], ["Ti", 0.1923, 0.6059, 0.662], ["Ti", 0.9428, 0.547, 0.9298], ["Hf", 0.0855, 0.7634, 0.7699], ["O", 0.9839, 0.3454, 0.6025], ["O", 0.4757, 0.1354, 0.6613], ["O", 0.1054, 0.1736, 0.7578], ["Hf", 0.6945, 0.2127, 0.8173], ["O", 0.5191, 0.2708, 0.5367], ["O", 0.8056, 0.9388, 0.5648], ["O", 0.8094, 0.6378, 0.6279], ["O", 0.2441, 0.0371, 0.5625], ["O", 0.9529, 0.0635, 0.6283], ["O", 0.6511, 0.6065, 0.9815], ["O", 0.2861, 0.5425, 0.7134], ["O", 0.4359, 0.8225, 0.697], ["Ti", 0.2864, 0.8887, 0.6953], ["O", 0.1391, 0.4829, 0.9937], ["Ti", 0.8663, 0.5834, 0.7701], ["O", 0.0749, 0.6252, 0.6235], ["O", 0.3937, 0.0666, 0.4978], ["O", 0.3427, 0.5623, 0.6314]]}, "definitions": "The barrier for holes is the channel's valence edge less the insulator's, and that for electrons is the insulator's conduction edge less the channel's. By our own rule, the glass's valence edge passes over one filled level for every 20 anions, which in oxides usually puts it 0.2 to 0.7 eV under the highest, and with nitrogen can put it further. Its conduction edge passes over up to as many empty levels that are spread over fewer than ten atoms.", "run_times": ["r²SCAN and HSE06 on the channel's crystal in our DFT code (8 atoms): 44 s on 16 vCPUs (Intel Xeon).", "melt, quench and vibrations of the glass with PET-MAD, 6 runs (105 atoms): 894 to 1,101 s each on 4 vCPUs (Intel Xeon).", "r²SCAN relaxation of the glass in our DFT code, 6 runs (105 atoms): 194 to 494 s each on 16 vCPUs (AMD EPYC).", "levels of the glass in our DFT code, once with HSE06 and twice with dielectric-dependent PBE0, 6 runs (105 atoms): 345 to 821 s each on 16 vCPUs (AMD EPYC, Intel Xeon).", "melt and quench of the insulator on the channel with PET-MAD, 10 runs (224 atoms): 819 to 1,244 s each on 16 vCPUs (AMD EPYC, Intel Xeon).", "r²SCAN relaxation of the stack in our DFT code, 10 runs (224 atoms): 231 to 688 s each on 16 vCPUs (AMD EPYC, Intel Xeon)."]}